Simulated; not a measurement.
{"formula": "Ba3Sr3Sb2N2", "space_group": "P6_3/mmc", "property": "point defect", "of": {"defect": "N on Sb's site", "site": ["Sb", "2a", 0, 0, 0]}, "method": {"name": "r²SCAN+rVV10 supercell at one k-point, searched from several starting structures in PBEsol, corrected for its size, and set against HSE06's band edges", "program": "VASP 6.6.1, with our DFT code for the band edges and the permittivity, and pydefect 0.10.1 for the correction"}, "notes": ["Charges from +2 to −2 were calculated, in a supercell of 60 atoms whose images lie 12.6 Å apart. There, at one mean-value k-point, away from Γ, VASP relaxed 18 defect structures with PBEsol, and then, with r²SCAN+rVV10, the best at each charge that the defect held. A relaxation stops, often at its first step in the second functional, once it is predicted to gain under 4 meV more in the first or 8 meV in the second, and that gain is counted. One that runs out of steps may have up to 50 meV left. The size correction (after Kumagai and Oba) uses a static permittivity of 28 to 36 by axis. Of two sites it is on the one that is lowest at a charge of 0, by 0.34 eV in PBEsol. Its other charges were started only there, and on another site its levels may differ.", "An electron that might trap itself beside it wasn't sought. Only the nearest neighbours are listed, so longer bonds may be left out.", "The remaining notes are on the crystal's structure and ground state.", "Without spin–orbit coupling, a narrow gap in r²SCAN+rVV10 of a compound of Sb, Te, Hg or Tl can be too wide as well as too narrow."], "caution": "Some of these results are doubtful; see the notes after them.", "values": {"stable_charges": null, "transition_levels": null, "formation_energy_with_fermi_level_at_valence_band_top_eV": null, "formation_energy_with_fermi_level_in_mid_gap_eV": null}, "structure": {"cell": {"a": 7.428, "c": 12.553}, "sites": [["Ba", "6h", 0.8277, 0.6554, 0.25], ["Sr", "6g", 0.5, 0, 0], ["Sb", "2a", 0, 0, 0], ["Sb", "2c", "1/3", "2/3", 0.25], ["N", "4f", "1/3", "2/3", 0.6147]], "relaxed_in": "r²SCAN+rVV10", "starting_structure": "a calculated one from the Materials Project"}, "ground_state": {"method": "r²SCAN+rVV10", "program": "our DFT code", "energy_above_hull_meV_per_atom": 12, "magnetic_order": "none"}, "notes_on_the_results": {"notes": ["The band edges are HSE06's, by our DFT code, 1.3 eV apart. Aligned by the mean electrostatic potential, HSE06's valence-band top lies 0.32 eV below r²SCAN+rVV10's, and its conduction-band bottom 0.14 eV above r²SCAN+rVV10's, whose gap is 0.88 eV with the supercell's settings. These values leave out spin–orbit coupling, which narrows the ground state's gap by 0.06 eV. Unless it is said below, a deep level stays put while those edges move, so its depth changes by that edge's shift.", "The defect's levels aren't settled, since at a charge of +1 the whole cell rearranged. Started from the same rearrangement, the perfect supercell gains nothing that matters in PBEsol, so the rearrangement is the defect's own, and reaches too far for this cell.", "The study goes on without counting those runs of the defect, so none of the numbers below is settled. That leaves no calculated state at a charge of +1, though one there may be stable. It may lie far lower, so any formation energy below may be far too high, and any charge beyond those that were calculated is a guess. As the Fermi level rises through the gap, the defect's charge goes from 0 to −1. (0/−1) lies 1.29 eV above the valence-band top and 0.05 eV below the conduction-band bottom.", "At a charge of 0, it has 3 Sr at 2.52 to 2.71 Å, 3 Ba at 2.73 to 3.92 Å and 4 N at 3.47 to 4.65 Å, where Sb had 6 Sr at 3.71 Å, 6 Ba at 3.84 Å and 6 N at 4.52 Å (of which 3 Ba are now 4.14 to 4.85 Å away, 3 Sr are now 4.78 to 5.19 Å away and 2 N are now 5.30 to 5.64 Å away), and lies 1.2 Å off the site, and one Sr atom has moved 0.9 Å towards the defect's site. At a charge of −1, with one unpaired electron and 35% of the atoms' spin on one N, it has 3 Sr at 2.46 to 2.61 Å, 3 Ba at 2.61 to 3.94 Å and 4 N at 3.32 to 4.68 Å, where Sb had 6 Sr at 3.71 Å, 6 Ba at 3.84 Å and 6 N at 4.52 Å (of which 3 Ba are now 4.20 to 5.09 Å away, 3 Sr are now 4.87 to 5.32 Å away and 2 N are now 5.46 to 5.99 Å away), and lies 1.4 Å off the site, and one Sr atom has moved 1.1 Å towards the defect's site.", "Formation energy, not settled: 1.77 eV with the Fermi level in mid-gap (1.77 eV at the valence-band top and 1.72 eV at the conduction-band bottom), under the conditions of growth that favour the defect most, with chemical potentials, counted from the elements at 0 K, of −1.03 eV for N and −3.11 eV for Sb, in equilibrium with N₂ gas at 1000 K and 1 bar, solid Sr₃SbN from the Materials Project and solid Sr₂N from the Materials Project. Under the conditions that favour it least, it costs 1.24 eV more. These energies put the crystal 12 meV per atom above its competing phases of other formulas, which is within the functional's error, so it is taken as level with them, which narrows the chemical potentials' range or fixes them.", "At a charge of +1 at least one starting structure didn't settle, or rearranged the whole cell, and is left out.", "These further numbers aren't settled. A state at a charge of +1 isn't counted, since the whole cell rearranged. If it is counted, then by r²SCAN+rVV10's own states, at +2, +1, 0, −1 and −2, the uncounted state at a charge of +1 misses being stable by 1.73 eV."], "on_the_method": {"known_error": "This sort of defect wasn't checked systematically, but donors' levels deeper than 0.1 eV were 0.4 eV from measured ones on average, and anion vacancies' 0.6 eV; formation energies were 0.5 eV off for Schottky and Frenkel pairs, nearly all in halides, and a like calculation of neutral oxygen vacancies was 0.8 eV off."}}, "run_times": {"this_property": ["Our DFT code, r²SCAN single point, 2 runs (20 atoms): 14 s (18 k-points) and 14 s (75 k-points) on 4 vCPUs (Intel Xeon 6975P-C).", "Our DFT code, r²SCAN single point with band energies, 2 runs (20 atoms, 75 k-points): 14 s (bands at 3 k-points) and 87 s (bands at 48 k-points) on 4 vCPUs (Intel Xeon).", "Our DFT code, HSE06 single point with band energies (20 atoms, 48 k-points, bands at 2 k-points): 4.2 min on 32 vCPUs (Intel Xeon).", "Our DFT code, r²SCAN single point with band energies (20 atoms, 48 k-points, bands at 4 k-points): 29 s on 4 vCPUs (Intel Xeon).", "Our DFT code, r²SCAN DFPT Γ-point phonons, permittivity and Born charges with their ground state (20 atoms, 75 k-points, further k-points of its own for the field's response): 6.2 min on 16 vCPUs (Intel Xeon).", "pydefect, finite-size charge corrections, 20 runs: 2 to 6 s each on 4 vCPUs (AMD EPYC), summing to 61 s.", "Its runs, timed or not, include those on the perfect crystal, and any on an element, but not those behind its hull of competing phases."]}}